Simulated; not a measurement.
{"formula": "Zr2Se2S", "space_group": "Immm", "property": "optical response and colour of a metal", "method": {"name": "r²SCAN", "program": "dft", "known_error": "In our tests on 21 metals, its reflectance near 633 nm missed the measured one by 4 percentage points in the median, but by 19 to 28 in copper, TiN and AuAl₂, and in an earlier test by 38 in VN."}, "notes": ["The spectrum is that of independent particles, without local fields or spin–orbit coupling. The free electrons' damping isn't calculated, but taken as 0.1 eV. The transitions between bands are smeared by 0.1 eV, and their lifetimes, which would smooth peaks and dips, are left out.", "A reflectance is a flat surface's at normal incidence, and the colour is that of its mirror reflection in daylight. They and ε are means over polarisations. The film is free-standing and has that mean ε, and the sunlight is AM1.5G. The sphere is far smaller than the wavelength, and a value for a range is a mean over photon energy. The dip is the lowest clear local minimum from 390 to 750 nm, and its place is only rough.", "The lowest plasmon is taken as the first energy at which ε₁ rises through zero with an ε₂ under 2, or under 5 if that zero is sharp. The strongest peak of energy loss can lie far higher."], "structure": {"cell": {"a": 3.695, "b": 5.389, "c": 11.14}, "sites": [["Zr", "4i", 0, 0, 0.1577], ["Se", "4j", 0.5, 0, 0.3418], ["S", "2b", 0, 0.5, 0.5]], "relaxed_in": "r²SCAN", "starting_structure": "a calculated one from the Alexandria database"}, "values": {"unscreened_plasma_energy_of_free_electrons_eV": 4.55, "least_unscreened_plasma_energy_over_polarisations_eV": 3.42, "polarisation_of_plasmon_and_onset": "along a", "lowest_plasmon_eV": 1.92, "interband_onset_eV": null, "width_of_clear_window_above_plasmon_eV": 0.0, "reflectance_percent": {"450 nm": 25, "550 nm": 29, "633 nm": 27, "650 nm": 29}, "permittivity_at_633_nm": {"ε1": 3.2, "ε2": 6.8}, "dip_in_reflectance": {"wavelength_nm": 460, "reflectance_percent": 25}, "interband_ε2": {"0.5 eV": 16, "0.75 eV": 4.7, "1 eV": 3.7, "1.25 eV": 3.2, "1.5 eV": 3.5, "2 eV": 6.4, "3 eV": 6.0, "5 eV": 7.1}, "colour_CIELAB": {"L*": 60, "a*": -3, "b*": 2, "C*": 4}, "sunlight_absorbed_by_an_opaque_piece_percent": 53, "daylight_through_a_10_nm_film_percent": 53, "width_of_hyperbolic_range_eV": 0.49, "absorption_of_a_small_sphere_in_water_um2_per_um3": {"400 to 700 nm": 14, "700 to 1350 nm": 18}, "mean_interband_ε2_from_800_to_2500_nm": 4.8}, "ground_state": {"method": "r²SCAN", "program": "dft", "energy_above_hull_meV_per_atom": 41, "magnetic_order": "none"}, "notes_on_the_results": {"notes": ["The free electrons' plasma energy is 4.55 eV (5.1 along a, 5.0 along b and 3.4 along c). The plasmon is given for light polarised along a, where the crystal conducts best. With the transitions between bands, the lowest plasmon lies at 1.92 eV, where that polarisation's ε₁ rises through zero and ε₂, with the free electrons' part, is 1.5. By axis, the lowest plasmons are: 1.92 eV along a, 1.52 eV along b and none under 8 eV (a zero at 0.92 eV is too damped) along c.", "Up to 8 eV, the mean ε₂ of the transitions between bands has local peaks of 7.1 at 1.8 eV, 10 at 3.6 eV and 8.0 at 6.3 eV. For light polarised along a, the ε₂ of the transitions between bands is already over 1 at 0.3 eV, the lowest energy that is looked at, so no onset is given. It is over 1 at the plasmon, so no clear window, in which it would stay under 1, opens there.", "At 633 nm, by axis, ε is 0.40 + 1.5i along a, 5.9 + 3.5i along b and 3.4 + 16i along c. Depending on the polarisation, it reflects 13% along a, 22% along b and 46% along c, a contrast of 34 points by the unrounded values.", "Between 0.5 and 5 eV, a small sphere of it in water absorbs with its most prominent peak at 1.67 eV, where its cross-section for each volume is 35 μm² per μm³ and ε is −3.3 + 1.9i for the polarisation that absorbs most. By 5 eV that cross-section has risen further, to 44. The sphere's plasmon needs ε₁ near −3.5 and a small ε₂.", "From 1.29 eV to 1.78 eV the crystal is hyperbolic: ε₁ is negative for one polarisation and positive for another, and in both larger in size than ε₂. The loss matters least at 1.48 eV, where ε is −6.7 + 2.5i along a, −0.72 + 1.9i along b and 11 + 7.7i along c. Its lower end is set by the positive ε₁, and just beyond it ε is 7.0 + 7.0i along c. Its upper end is set by the negative ε₁, and just beyond it ε is −1.6 + 1.7i along a."]}, "run_times": {"this_property": ["r²SCAN single point with independent-particle optics (5 atoms, 540 k-points, 270-point k-mesh for the optics, 75 bands, k·p interpolation between the k-points): 62 s on 4 vCPUs (Intel Xeon)."]}}